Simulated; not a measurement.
{"formula": "MgSn2Br6", "space_group": "C2/m", "property": "band gap", "method": {"name": "HSE06, without phonons or spin–orbit coupling, but for the values that name the coupling", "program": "dft", "known_error": "In our tests on 31 oxides and halides of Zn, Cd, Ga, In, Ge, Sn or Sb, HSE06's gap was nearly always narrower than the measured one, by 0.55 eV on average."}, "notes": ["The change that spin–orbit coupling makes to the gap is from HSE06 made self-consistent with it.", "If this is a halide perovskite, its gap with the coupling is far too narrow: in our tests by 0.5 eV with germanium, and in static cubic cells by 1.1 to 2.1 with tin and 1.5 with lead.", "Coordinates of k are in the reciprocal axes of the conventional cell."], "caution": "The crystal's structure or ground state is in some doubt; see the notes after the results.", "structure": {"cell": {"a": 14.892, "b": 4.075, "c": 8.73, "beta": 88.87}, "sites": [["Mg", "2a", 0, 0, 0], ["Sn", "4i", 0.3816, 0, 0.6287], ["Br", "4i", -0.0347, 0, 0.2946], ["Br", "4i", 0.2472, 0, 0.3173], ["Br", "4i", 0.3807, 0, 0.9536]], "relaxed_in": "r²SCAN+rVV10", "starting_structure": "a calculated one from the Alexandria database"}, "values": {"band_gap_eV": 3.27, "gap_type": "indirect", "valence_top_at": "zone-boundary point k = (1, 0, 0)", "conduction_bottom_at": "zone-boundary point k = (1, 0, 0.5)", "least_direct_gap_eV": 3.37, "least_direct_gap_at": "zone-boundary point k = (1, 0, 0.5)", "band_gap_with_spin_orbit_eV": 3.21, "least_direct_gap_with_spin_orbit_eV": 3.29}, "ground_state": {"method": "r²SCAN+rVV10", "program": "dft", "energy_above_hull_meV_per_atom": 16, "band_gap_eV": 2.83, "band_gap_with_spin_orbit_eV": 2.77, "magnetic_order": "none"}, "notes_on_the_results": {"notes": ["The remaining notes are on the crystal's structure and ground state.", "The crystal's relaxation moved far from the starting structure."]}, "run_times": {"this_property": ["HSE06 single point with band energies, 2 runs (9 atoms): 9 s (16 k-points, bands at 1 k-point) and 15 s (48 k-points, bands at 2 k-points) on 16 vCPUs (AMD EPYC).", "HSE06+SOC single point with band energies (9 atoms, 16 k-points, bands at 1 k-point): 41 s on 16 vCPUs (Intel Xeon).", "Together these used 17 vCPU-minutes."]}}